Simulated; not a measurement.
{"formula": "Cs2Rb3AgCl6", "space_group": "C2/m", "property": "relaxed structure and formation energy", "method": {"name": "r²SCAN+rVV10", "program": "dft"}, "notes": ["A learned potential took the relaxation's first steps, and DFT finished it. No distortion of lower symmetry was looked for, except any that an order of spins or orbitals brings, so the crystal may be unstable against one.", "The hull is built from a list of measured and predicted phases of these elements, in the same method. Most of those were relaxed by a learned potential and then loosely by DFT, which in a few left the potential's cell as it was.", "In our tests the cohesive energies of 22 transition metals missed by 0.4 eV per atom on average, and a compound carries its elements' errors in proportion.", "A label such as Rb1 counts that element's sites, in the structure's order.", "The formation energy is relative to bcc Cs, bcc Rb, fcc Ag and Cl₂ molecules.", "Our list of phases has no other structure of this formula, so none was compared.", "r²SCAN+rVV10 puts Cu's and Ag's filled d levels too high, so such a compound's gap is typically 1 to 2 eV too narrow, and can close."], "values": {"formation_energy_eV_per_atom": -1.967, "energy_above_hull_meV_per_atom": 72, "cohesive_energy_eV_per_atom": 3.22, "band_gap_eV": 3.66, "gap_is_direct": false, "least_direct_gap_eV": 3.7, "density_g_per_cm3": 3.32, "volume_Å3_per_atom": 35.16, "magnetic_order": "none", "dimensions_of_bonding": 3, "is_polar": false, "nearest_neighbours_Å": {"Ag–Cl": 2.52, "Rb–Cl": 3.15, "Cs–Cl": 3.36}, "neighbours": {"Cs": "6 Cl (2 at 3.36, 2 at 3.38 and 2 at 3.47 Å) [CsCl₆ octahedron, angles 76 to 101°]", "Rb1": "6 Cl (4 at 3.15 and 2 at 4.01 Å) [RbCl₆ octahedron, uneven bonds, angles 86 to 94°]", "Rb2": "6 Cl (2 at 3.18, 2 at 3.29 and 2 at 3.31 Å) [RbCl₆ octahedron, angles 78 to 100°]", "Ag": "6 Cl (2 at 2.52 and 4 at 3.27 Å, the nearest two 180° apart)", "Cl1": "1 Ag at 2.52 Å, 3 Rb (2 at 3.29 and 1 at 4.01 Å) and 2 Cs at 3.47 Å", "Cl2": "3 Rb (1 at 3.15, 1 at 3.18 and 1 at 3.31 Å), 1 Ag at 3.27 Å and 2 Cs at 3.36 and 3.38 Å"}, "lowest_mixture_of_other_formulas": [{"formula": "Rb2AgCl3", "space_group": "Pnma", "share_of_atoms": 0.5, "formation_energy_eV_per_atom": -1.755, "structure_is_from": "the Materials Project"}, {"formula": "CsCl", "space_group": "Pm-3m", "share_of_atoms": 0.333, "formation_energy_eV_per_atom": -2.341, "structure_is_from": "the Materials Project"}, {"formula": "RbCl", "space_group": "Pm-3m", "share_of_atoms": 0.167, "formation_energy_eV_per_atom": -2.282, "structure_is_from": "the Materials Project"}], "energy_above_that_mixture_meV_per_atom": 72}, "structure": {"cell": {"a": 8.131, "b": 13.894, "c": 7.906, "beta": 109.12}, "sites": [["Cs", "4g", 0, 0.1704, 0], ["Rb", "2c", 0, 0, 0.5], ["Rb", "4h", 0, 0.3341, 0.5], ["Ag", "2b", 0, 0.5, 0], ["Cl", "4i", 0.3148, 0, 0.201], ["Cl", "8j", 0.2481, 0.1595, 0.7336]], "relaxed_in": "r²SCAN+rVV10", "before_relaxation": {"source": "a calculated one from the Alexandria database", "space_group": "C2/m", "cell": {"a": 8.28, "b": 14.29, "c": 8.182, "beta": 107.39}, "sites": [["Cs", "4g", 0, 0.1761, 0], ["Rb", "2c", 0, 0, 0.5], ["Rb", "4h", 0, 0.3363, 0.5], ["Ag", "2b", 0, 0.5, 0], ["Cl", "4i", 0.3174, 0, 0.1905], ["Cl", "8j", 0.2336, 0.1656, 0.7221]]}}, "notes_on_the_results": {"notes": ["The RbCl in the mixture lies 5 meV per atom below its usual form, which is in space group Fm-3m (COD 9009736).", "No moments survive from a start with parallel spins.", "The band gap is indirect, from the zone-boundary point k = (0.5, 0.5, 0) to Γ. The least direct gap lies at Γ. Here k is in the reciprocal axes of the conventional cell."], "on_the_method": {"known_error": "On compounds with a large volume per atom in our tests, it missed measured formation enthalpies by 0.06 eV per atom and volumes by 1.7% on average. Its competing phases and elements may have used any of our builds. Put on one zero, their energies agreed within 0.13 meV per atom in nine of ten, but about one magnetic run in fifty ended in another state."}}, "run_times": {"relaxation_and_ground_state": ["The learned potential PET-MAD, first guess at the structure, which DFT may not use (12 atoms): 9 s on 4 vCPUs (AMD EPYC).", "r²SCAN+rVV10 single point (12 atoms, 3×3×3 k-mesh, spin-polarised): 20 s on 4 vCPUs (Intel Xeon).", "r²SCAN+rVV10 relaxation, 2 runs (12 atoms): 8 s (3×3×3 k-mesh, 7 steps) and 15 s (96 k-points, 2 steps) on 16 vCPUs (Intel Xeon).", "r²SCAN+rVV10 single point with band energies, 2 runs (12 atoms, 3×3×3 k-mesh): 5 s (bands at 33 k-points) and 6 s (bands at 81 k-points) on 16 vCPUs (AMD EPYC).", "Together these used 11 vCPU-minutes."]}}